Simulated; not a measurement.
{"formula": "YRh2", "space_group": "Fd-3m", "property": "surface energy and work function", "of": {"face": "(1 1 1)", "terminations": ["half a plane of Y, with Rh at 0.54 Å beneath it as cut", "half a plane of Y, with 3 Rh at 1.62 Å beneath it as cut"]}, "method": {"name": "r²SCAN on a slab", "program": "dft", "known_error": "In our r²SCAN tests, work functions were 0.2 eV too low on average and up to 0.7 (37 faces of 16 crystals), and five elements' mean surface energies within 21% of measurement; compounds' are untested."}, "notes": ["The surface stress is rough: in our test on one face of a metal, it went from 0.8 to 1.9 N/m with the mesh and the thickness.", "The cut leaves half of one plane on each side, and a face that ends in a whole plane can have very different values.", "The cut breaks 37.0 Y–Rh (3.11 Å), 12.3 Rh–Rh (2.65 Å) and 8.2 Y–Y (3.25 Å) bonds per nm², for the two new faces together.", "The slab's two sides differ, so its energy and stress are their means, and any pair of numbers is in the order of the terminations.", "The slab is bare and stoichiometric. A learned potential (PET-OMat) chose its cut and starting positions, from which r²SCAN relaxed it, with its middle held. A reconstruction may have been missed, and no other thickness was tried."], "values": {"mean_surface_energy_J_per_m2": 1.95, "work_function_eV": [3.56, 2.98], "mean_tensile_surface_stress_averaged_over_directions_N_per_m": 1.9, "outer_atoms_move_out_from_slab_middle_A": [{"Y": -0.26}, {"Y": -0.28}]}, "structure": {"origin_choice": 2, "cell": {"a": 7.499}, "sites": [["Y", "8a", 0.125, 0.125, 0.125], ["Rh", "16d", 0.5, 0.5, 0.5]], "relaxed_in": "r²SCAN", "starting_structure": "a measured one from the Crystallography Open Database", "slab": {"atoms": 48, "thickness_A": 17.3, "surface_cell": {"a": 5.3, "b": 9.18, "gamma": 90.0}}}, "ground_state": {"method": "r²SCAN", "program": "dft", "energy_above_hull_meV_per_atom": 0, "magnetic_order": "none"}, "notes_on_the_results": {"notes": ["Another cut of this face gives 1.98 J/m², as the mean of its two sides.", "Another cut of this face gives 1.95 J/m²."]}, "run_times": {"this_property": ["The learned potential PET-OMat, first guess at the structure, which DFT may not use (6 atoms): 15 s on 4 vCPUs (AMD EPYC).", "The learned potential PET-OMat, screening and relaxations of candidate slabs, 4 runs (at most 112 atoms): from 44 s (1 face) to 3.5 min (7 faces) on 16 vCPUs (AMD EPYC), summing to 5.7 min.", "r²SCAN relaxation in a fixed cell, 2 runs (cell with vacuum, 4 steps): 69 s (24 atoms, 49 k-points) and 3.7 min (30 atoms, 35 k-points) on 4 vCPUs (Intel Xeon 6975P-C).", "r²SCAN relaxation in a fixed cell (48 atoms, 28 k-points, cell with vacuum, 6 steps): 7 s on one H100 GPU.", "r²SCAN relaxation in a fixed cell, 5 runs (cell with vacuum): from 29 s (24 atoms, 49 k-points, 5 steps) to 89 s (48 atoms, 28 k-points, 5 steps) on 16 vCPUs (AMD EPYC), summing to 4.8 min.", "r²SCAN single point, 7 runs: from 40 s (6 atoms, 2,178 k-points) to 8.0 min (30 atoms, 88 k-points, cell with vacuum) on 4 vCPUs, summing to 17 min.", "r²SCAN single point, 2 runs (48 atoms, cell with vacuum): 5 s (64 k-points) and 6 s (66 k-points) on one H100 GPU.", "r²SCAN single point, 5 runs: from 38 s (24 atoms, 121 k-points, cell with vacuum) to 81 s (48 atoms, 66 k-points, cell with vacuum) on 16 vCPUs (AMD EPYC), summing to 5.1 min.", "Together these used 5.7 vCPU-hours and 18 s of an H100.", "These runs were for 8 cuts of its faces together."]}}